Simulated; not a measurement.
{"formula": "Li2TlPdBr6", "space_group": "P-1", "property": "infrared spectrum", "method": {"name": "r²SCAN+rVV10, from the harmonic vibrations at Γ and the Born charges, with those charges from Berry phases, and with the electronic permittivity in PBEsol+U (U = 3.5 eV on Pd)", "program": "dft", "known_error": "In our tests of r²SCAN on 200 measured infrared and Raman lines of 41 crystals, half of the frequencies were within 1.6% and nine in ten within 7%, soft ones worst, but no intensity was compared with a measurement; none of those tests was on a magnet."}, "notes": ["By symmetry, the optical modes are 12Ag, seen in Raman spectra alone; and 15Au, seen in infrared spectra alone.", "The lines are at their harmonic, transverse frequencies. Stability away from Γ wasn't calculated. Intensities are areas, averaged over directions and for a mole of the formula as it's written. A relative one has the largest as 100, and is null where symmetry forbids the line. Only the main shares of the kinetic energy are given. A line with no motion named may still stretch bonds.", "The remaining notes are on the crystal's structure and ground state.", "The ground state's two gaps alone don't show whether spin–orbit coupling has inverted the bands.", "Without a U, the gap in r²SCAN+rVV10 of a compound with moments on an open d shell can be several times too narrow.", "r²SCAN+rVV10 can choose the wrong magnetic order, or give one to a crystal that really has none."], "caution": "Some of these results are doubtful; see the notes after them.", "structure": {"cell": {"a": 6.516, "b": 6.577, "c": 8.234, "alpha": 90.23, "beta": 68.28, "gamma": 62.37}, "sites": [["Li", "2i", 0.3507, 0.8353, 0.4942], ["Tl", "1a", 0, 0, 0], ["Pd", "1g", 0, 0.5, 0.5], ["Br", "2i", 0.1351, 0.7461, 0.3081], ["Br", "2i", 0.194, 0.553, 0.6953], ["Br", "2i", 0.4517, 0.1095, 0.2901]], "relaxed_in": "r²SCAN+rVV10", "starting_structure": "a calculated one from the Alexandria database"}, "values": {"infrared_active_lines": 15, "strongest_line_cm-1": 191, "its_intensity_km_per_mol": 420, "total_intensity_km_per_mol": 1630, "highest_polar_longitudinal_frequency_cm-1": 295, "lines": [{"frequency_cm-1": 33, "symmetry": "Au", "relative_intensity": 3, "raman_active": false, "kinetic_energy": "Tl 70%, Br 24%"}, {"frequency_cm-1": 41, "symmetry": "Au", "relative_intensity": 2, "raman_active": false, "kinetic_energy": "Tl 69%, Br 26%"}, {"frequency_cm-1": 52, "symmetry": "Au", "relative_intensity": 18, "raman_active": false, "kinetic_energy": "Tl 66%, Br 30%"}, {"frequency_cm-1": 63, "symmetry": "Ag", "relative_intensity": null, "raman_active": true, "kinetic_energy": "Br 99%", "motion": "turns PdBr₆ groups"}, {"frequency_cm-1": 65, "symmetry": "Ag", "relative_intensity": null, "raman_active": true, "kinetic_energy": "Br 100%", "motion": "turns PdBr₆ groups"}, {"frequency_cm-1": 70, "symmetry": "Ag", "relative_intensity": null, "raman_active": true, "kinetic_energy": "Br 98%", "motion": "turns PdBr₆ groups"}, {"frequency_cm-1": 75, "symmetry": "Au", "relative_intensity": 1, "raman_active": false, "kinetic_energy": "Br 91%", "motion": "bends PdBr₆ groups"}, {"frequency_cm-1": 77, "symmetry": "Au", "relative_intensity": 4, "raman_active": false, "kinetic_energy": "Br 92%", "motion": "bends PdBr₆ groups"}, {"frequency_cm-1": 95, "symmetry": "Ag", "relative_intensity": null, "raman_active": true, "kinetic_energy": "Br 98%", "motion": "bends PdBr₆ groups"}, {"frequency_cm-1": 101, "symmetry": "Au", "relative_intensity": 9, "raman_active": false, "kinetic_energy": "Br 89%", "motion": "bends PdBr₆ groups"}, {"frequency_cm-1": 102, "symmetry": "Au", "relative_intensity": 0, "raman_active": false, "kinetic_energy": "Br 87%", "motion": "bends PdBr₆ groups"}, {"frequency_cm-1": 103, "symmetry": "Ag", "relative_intensity": null, "raman_active": true, "kinetic_energy": "Br 98%", "motion": "bends PdBr₆ groups"}, {"frequency_cm-1": 111, "symmetry": "Ag", "relative_intensity": null, "raman_active": true, "kinetic_energy": "Br 99%", "motion": "bends PdBr₆ groups"}, {"frequency_cm-1": 117, "symmetry": "Au", "relative_intensity": 9, "raman_active": false, "kinetic_energy": "Br 90%", "motion": "bends PdBr₆ groups"}, {"frequency_cm-1": 119, "symmetry": "Au", "relative_intensity": 6, "raman_active": false, "kinetic_energy": "Br 87%", "motion": "bends PdBr₆ groups"}, {"frequency_cm-1": 120, "symmetry": "Ag", "relative_intensity": null, "raman_active": true, "kinetic_energy": "Br 100%", "motion": "stretches Pd–Br antisymmetrically"}, {"frequency_cm-1": 136, "symmetry": "Ag", "relative_intensity": null, "raman_active": true, "kinetic_energy": "Br 99%", "motion": "stretches Pd–Br antisymmetrically"}, {"frequency_cm-1": 145, "symmetry": "Au", "relative_intensity": 22, "raman_active": false, "kinetic_energy": "Pd 74%, Br 24%", "motion": "stretches Pd–Br antisymmetrically"}, {"frequency_cm-1": 178, "symmetry": "Ag", "relative_intensity": null, "raman_active": true, "kinetic_energy": "Br 98%", "motion": "stretches Pd–Br symmetrically"}, {"frequency_cm-1": 191, "symmetry": "Ag", "relative_intensity": null, "raman_active": true, "kinetic_energy": "Li 93%"}, {"frequency_cm-1": 191, "symmetry": "Au", "relative_intensity": 100, "raman_active": false, "kinetic_energy": "Li 84%"}, {"frequency_cm-1": 228, "symmetry": "Au", "relative_intensity": 92, "raman_active": false, "kinetic_energy": "Pd 46%, Li 28%, Br 26%", "motion": "stretches Pd–Br antisymmetrically"}, {"frequency_cm-1": 234, "symmetry": "Au", "relative_intensity": 7, "raman_active": false, "kinetic_energy": "Pd 54%, Br 28%, Li 18%", "motion": "stretches Pd–Br antisymmetrically"}, {"frequency_cm-1": 248, "symmetry": "Au", "relative_intensity": 57, "raman_active": false, "kinetic_energy": "Li 72%, Pd 18%"}, {"frequency_cm-1": 250, "symmetry": "Ag", "relative_intensity": null, "raman_active": true, "kinetic_energy": "Li 97%"}, {"frequency_cm-1": 282, "symmetry": "Ag", "relative_intensity": null, "raman_active": true, "kinetic_energy": "Li 98%"}, {"frequency_cm-1": 282, "symmetry": "Au", "relative_intensity": 58, "raman_active": false, "kinetic_energy": "Li 82%"}]}, "ground_state": {"method": "r²SCAN+rVV10", "program": "dft", "energy_above_hull_meV_per_atom": 61, "magnetic_order": "antiferromagnetic"}, "notes_on_the_results": {"notes": ["HSE06 gave no electronic permittivity. The response to a field didn't converge with the k-points of our usual mesh, and no finer one was run. So PBEsol stood in for HSE06, with a U of 3.5 eV on Pd. In our tests PBEsol+U's value was 8 to 34% above HSE06's in seven magnets, and 81% in one with a narrow gap, so it doesn't compare well with another crystal's in HSE06.", "The second strongest line, at 228 cm⁻¹, is 92% as strong as the strongest, so a small error could make them change places.", "The Born charges, as means over directions and each element's atoms, are 1.10 for Li, 2.12 for Tl, 1.70 for Pd and −1.00 for Br.", "Spin–orbit coupling may invert the bands, and these values, which leave it out, could then be far off."]}, "run_times": {"this_property": ["r²SCAN+rVV10 finite-difference Γ-point phonons with their ground state (20 atoms, 84 k-points, spin-polarised): 4.6 h on 16 vCPUs (AMD EPYC).", "r²SCAN+rVV10 single point with Berry-phase polarisation, 31 runs (20 atoms, 120 k-points, spin-polarised): 2.0 to 6.6 min each on 16 vCPUs (AMD EPYC), summing to 1.7 h.", "HSE06 single point (20 atoms, 18 k-points, spin-polarised): 12 min on 16 vCPUs (Intel Xeon).", "HSE06 DFPT permittivity and Born charges with their ground state (20 atoms, 18 k-points, spin-polarised): 43 min on 32 vCPUs (AMD EPYC).", "PBEsol+U single point, 8 runs (20 atoms, spin-polarised): from 17 s (12 k-points, light settings) to 45 s (18 k-points) on 4 vCPUs, summing to 3.3 min.", "PBEsol+U single point (20 atoms, 84 k-points, spin-polarised): 37 s on 16 vCPUs (AMD EPYC).", "PBEsol+U search for the lowest filling of the orbitals, 2 runs (20 atoms, 6 k-points, spin-polarised, light settings): 11 to 27 s each on 4 vCPUs.", "PBEsol+U single point with band energies, 3 runs (20 atoms, 84 k-points, spin-polarised): from 32 s (bands at 89 k-points) to 51 s (bands at 140 k-points) on 16 vCPUs (AMD EPYC), summing to 2.1 min.", "PBEsol+U DFPT permittivity and Born charges with their ground state (20 atoms, 84 k-points, 480-point k-mesh for the field's response in a reduced basis, spin-polarised): 14 min on 32 vCPUs (Intel Xeon).", "Together these used 136 vCPU-hours."]}}